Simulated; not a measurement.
{"formula": "BeGeN2", "space_group": "I-42d", "property": "point defect", "of": {"defect": "interstitial N"}, "method": {"name": "r²SCAN supercell at one k-point, searched from several starting structures in PBEsol, corrected for its size, and set against HSE06's band edges", "program": "VASP 6.6.1, with our DFT code for the band edges and the permittivity, and pydefect 0.10.1 for the correction"}, "notes": ["Charges from +3 to −3 were calculated, in a supercell of 96 atoms whose images lie 9.8 Å apart. There, at one mean-value k-point, away from Γ, VASP relaxed 25 defect structures with PBEsol, and then, with r²SCAN, the best at each charge that the defect held. A relaxation stops, often at its first step in the second functional, once it is predicted to gain under 4 meV more in the first or 8 meV in the second, and that gain is counted. One that runs out of steps may have up to 50 meV left. The size correction (after Kumagai and Oba) uses a static permittivity of 8.9 to 9.5 by axis.", "The remaining notes are on the crystal's structure and ground state.", "The gap in r²SCAN is typically 20 to 30% too narrow, by our tests."], "caution": "Some of these results are doubtful; see the notes after them.", "values": {"host_band_gap_eV": 4.46, "stable_charges": [2, 1, 0, -1], "transition_levels": [{"charges": "+2/+1", "above_valence_band_eV": 0.6, "below_conduction_band_eV": 3.86}, {"charges": "+1/0", "above_valence_band_eV": 2.14, "below_conduction_band_eV": 2.32}, {"charges": "0/-1", "above_valence_band_eV": 2.91, "below_conduction_band_eV": 1.55}], "formation_energy_with_fermi_level_at_valence_band_top_eV": {"+3": 3.79, "+2": 3.66, "+1": 4.26, "0": 6.4, "-1": 9.31}, "formation_energy_with_fermi_level_in_mid_gap_eV": 6.4, "growth_for_these_energies": {"chemical_potentials_from_elements_at_0_K_eV": {"N": -0.76}, "in_equilibrium_with": ["elemental Ge", "solid Be₃N₂ from the Materials Project"]}, "unpaired_electrons": {"+2": 1, "+1": 2, "0": 1, "-1": 0}, "capture_of_a_carrier": {"charge_before": 1, "captures": "electron", "zero_phonon_line_eV": 2.32, "relaxation_energy_eV": 1.03, "mean_phonon_energy_meV": null, "huang_rhys_factor": null, "classical_barrier_to_nonradiative_capture_eV": null, "emission_peak_if_radiative_eV": 1.29, "emission_width_at_300_K_eV": 0.7}}, "structure": {"cell": {"a": 4.177, "c": 8.429}, "sites": [["Be", "4a", 0, 0, 0], ["Ge", "4b", 0, 0, 0.5], ["N", "8d", 0.2321, 0.25, 0.125]], "relaxed_in": "r²SCAN", "starting_structure": "a calculated one from the Alexandria database"}, "ground_state": {"method": "r²SCAN", "program": "our DFT code", "energy_above_hull_meV_per_atom": 0, "magnetic_order": "none"}, "notes_on_the_results": {"notes": ["Aligned by the mean electrostatic potential, HSE06's valence-band top lies 0.60 eV below r²SCAN's, and its conduction-band bottom 0.07 eV above r²SCAN's, whose gap is 3.79 eV with the supercell's settings. Unless it is said below, a deep level stays put while those edges move, so its depth changes by that edge's shift.", "At a charge of −1, it has 1 N at 1.52 Å and 1 Be at 1.55 Å, and one N atom has moved 0.8 Å away from it. At a charge of 0, with one unpaired electron and 61% of the atoms' spin on one N, it has 1 N at 1.39 Å and 1 Be at 1.55 Å. At a charge of +1, with two unpaired electrons and 72% of the atoms' spin on two N, it has 1 N at 1.26 Å. At a charge of +2, with one unpaired electron and 59% of the atoms' spin on one N, it has 1 N at 1.20 Å.", "At a charge of +3 it or the atoms near it can rearrange, but the best such structure that was found misses being stable by 0.13 eV where it comes nearest: it has 1 N at 1.15 Å.", "By these energies the crystal can't form from N₂ at 1000 K and 1 bar (−1.03 eV for N), so the growth that needs the least of that gas is taken, whether or not it is the best. From its element at 0 K, whatever else that would form, it costs 0.76 eV less.", "At a charge of +1 the defect can capture an electron from the conduction-band bottom, which frees 2.32 eV. The atoms then rearrange, by 16.7 amu^½ Å in mass-weighted distance, and give 1.03 eV to phonons, so the emission peaks at 1.29 eV. Of that relaxation, 0.19 eV is the correction for the cell's size, mostly for the ions' polarisation beyond it. The motion and its forces are only those within the cell. An atom moves by 1.5 Å or more, so that distance is too long if a like site lies nearer. By the forces that set off that motion, the phonons' mean energy is 78 meV, and so the Huang–Rhys factor is 13. That makes the band 0.67 eV wide at half its height in the cold, and 0.70 eV at 300 K. The two states' parabolas cross 0.41 eV up, which is the classical barrier to capture without light. Any error in HSE06's gap passes into these energies. One pair of parabolas doesn't describe so long a move, so the phonons' energy, the Huang–Rhys factor and the barrier can't be trusted. In our tests in GaN, this method's emission peaks were 0.15 to 0.9 eV too low.", "With the Fermi level at the valence-band top, the formation energy is 15.55 eV at a charge of −2 and 19.64 eV at −3. By these runs those charges are never stable, and in a larger cell the defect may not keep them.", "The size correction reaches 2.1 eV, so the energy at a charge of +3 is less sure. The level (+2/+1) lies inside r²SCAN's own valence band, and would leave the gap if it moved with that edge to HSE06's. Each charge's spin was chosen at a k-point that splits degenerate levels, and in PBEsol unless another came close there, so a higher one may be the true one. Only its likeliest places were calculated, so a lower one may have been missed. Only the nearest neighbours are listed, so longer bonds may be left out. HSE06 often makes so wide a gap too narrow, by a few tenths of an eV or, in the widest, by over 2 eV, so levels may lie further from one edge or both than is given, and one just inside the true gap may be missed. The edges' error also passes into the formation energies of charged states, and of those with a shallow or localised carrier.", "Another form of this crystal is 3 meV per atom lower, so this one may be unstable to a distortion that this supercell can't hold."], "on_the_method": {"known_error": "This sort of defect wasn't checked systematically, but donors' levels deeper than 0.1 eV were 0.4 eV from measured ones on average, and anion vacancies' 0.6 eV; formation energies were 0.5 eV off for Schottky and Frenkel pairs, nearly all in halides, and a like calculation of neutral oxygen vacancies was 0.8 eV off."}}, "run_times": {"this_property": ["Our DFT code, r²SCAN single point (8 atoms, 128 k-points): 6 s on 4 vCPUs (AMD EPYC).", "Our DFT code, HSE06 single point with band energies (8 atoms, 75 k-points, bands at 1 k-point): 10 s on 16 vCPUs (AMD EPYC).", "Our DFT code, r²SCAN single point with band energies (8 atoms, 245 k-points, bands at 4 k-points): 4 s on 4 vCPUs (AMD EPYC).", "Our DFT code, r²SCAN DFPT Γ-point phonons, permittivity and Born charges with their ground state (8 atoms, 128 k-points, further k-points of its own for the field's response): 21 s on 4 vCPUs (AMD EPYC).", "pydefect, finite-size charge corrections, 30 runs: 2 to 3 s each on 4 vCPUs (AMD EPYC), summing to 71 s.", "Its runs, timed or not, include those on the perfect crystal, and any on an element, but not those behind its hull of competing phases."]}}